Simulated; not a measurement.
{"formula": "Ca4Sb2N", "space_group": "I4/mmm", "property": "optical response and colour of a metal", "method": {"name": "r²SCAN+rVV10", "program": "dft", "known_error": "In our tests on 21 metals, its reflectance near 633 nm missed the measured one by 4 percentage points in the median, but by 19 to 28 in copper, TiN and AuAl₂, and in an earlier test by 38 in VN."}, "notes": ["The spectrum is that of independent particles, without local fields or spin–orbit coupling. The free electrons' damping isn't calculated, but taken as 0.1 eV. The transitions between bands are smeared by 0.1 eV, and their lifetimes, which would smooth peaks and dips, are left out.", "A reflectance is a flat surface's at normal incidence, and the colour is that of its mirror reflection in daylight. They and ε are means over polarisations. The film is free-standing and has that mean ε, and the sunlight is AM1.5G. The sphere is far smaller than the wavelength, and a value for a range is a mean over photon energy. The dip is the lowest clear local minimum from 390 to 750 nm, and its place is only rough.", "The lowest plasmon is taken as the first energy at which ε₁ rises through zero with an ε₂ under 2, or under 5 if that zero is sharp. The strongest peak of energy loss can lie far higher."], "structure": {"cell": {"a": 4.756, "c": 15.949}, "sites": [["Ca", "4c", 0, 0.5, 0], ["Ca", "4e", 0, 0, 0.1583], ["Sb", "4e", 0, 0, 0.3591], ["N", "2a", 0, 0, 0]], "relaxed_in": "r²SCAN+rVV10", "starting_structure": "a calculated one from the Alexandria database"}, "values": {"unscreened_plasma_energy_of_free_electrons_eV": 2.49, "least_unscreened_plasma_energy_over_polarisations_eV": 2.09, "polarisation_of_plasmon_and_onset": "across c", "lowest_plasmon_eV": 1.53, "interband_onset_eV": null, "width_of_clear_window_above_plasmon_eV": 1.06, "reflectance_percent": {"450 nm": 25, "550 nm": 17, "633 nm": 10, "650 nm": 9}, "permittivity_at_633_nm": {"ε1": 3.8, "ε2": 0.23}, "dip_in_reflectance": {"wavelength_nm": 720, "reflectance_percent": 3}, "interband_ε2": {"0.5 eV": 20, "0.75 eV": 9.6, "1 eV": 13, "1.25 eV": 3.7, "1.5 eV": 2.1, "2 eV": 0.14, "3 eV": 2.7, "5 eV": 8.3}, "colour_CIELAB": {"L*": 47, "a*": -4, "b*": -17, "C*": 17}, "sunlight_absorbed_by_an_opaque_piece_percent": 68, "daylight_through_a_10_nm_film_percent": 91, "width_of_hyperbolic_range_eV": 0.02, "absorption_of_a_small_sphere_in_water_um2_per_um3": {"400 to 700 nm": 1.8, "700 to 1350 nm": 19}, "mean_interband_ε2_from_800_to_2500_nm": 9.0}, "ground_state": {"method": "r²SCAN+rVV10", "program": "dft", "energy_above_hull_meV_per_atom": 58, "magnetic_order": "none"}, "notes_on_the_results": {"notes": ["The free electrons' plasma energy is 2.49 eV (2.7 across c and 2.1 along c). The plasmon is given for light polarised across c, where the crystal conducts best. With the transitions between bands, the lowest plasmon lies at 1.53 eV, where that polarisation's ε₁ rises through zero and ε₂, with the free electrons' part, is 0.91. By axis, the lowest plasmons are: 1.53 eV across c and 1.68 eV (a zero at 0.79 eV is too damped) along c.", "Up to 8 eV, the mean ε₂ of the transitions between bands has local peaks of 20 at 0.5 eV, 11 at 3.8 eV and 11 at 4.7 eV. For light polarised across c, the ε₂ of the transitions between bands is already over 1 at 0.3 eV, the lowest energy that is looked at, so no onset is given. But it falls under 1 higher up. Counting only energies below 5 eV, it stays there longest from 1.51 eV, and that stretch ends at 2.60 eV. It stays under 1 from the plasmon up to 2.60 eV, which is a clear window of 1.06 eV.", "At 633 nm, depending on the polarisation, it reflects 11% across c and 8% along c, a contrast of 3 points.", "Between 0.5 and 5 eV, a small sphere of it in water absorbs with its most prominent peak at 1.29 eV, where its cross-section for each volume is 50 μm² per μm³ and ε is −3.2 + 2.1i for the polarisation that absorbs most. The sphere's plasmon needs ε₁ near −3.5 and a small ε₂.", "From 5.14 eV to 6.26 eV, ε₁ is negative for one polarisation and positive for another, and that is the widest of several such stretches. But to count as hyperbolic it has to be larger in size than ε₂ in both, and no such range is 0.05 eV wide. Within that stretch it comes nearest at 5.45 eV, where ε is −3.1 + 7.4i across c and 2.3 + 5.5i along c."]}, "run_times": {"this_property": ["r²SCAN+rVV10 single point with independent-particle optics (7 atoms, 400 k-points, 200-point k-mesh for the optics, 109 bands, k·p interpolation between the k-points): 1.9 min on 4 vCPUs (AMD EPYC)."]}}